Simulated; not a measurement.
{"formula": "SrAgIn4", "space_group": "Cmcm", "property": "relaxed structure and formation energy", "method": {"name": "r²SCAN", "program": "dft", "known_error": "On alloys and other crystals with few anions or none in our tests, it missed measured formation enthalpies by 0.05 eV per atom and volumes by 1.5% on average. Its competing phases and elements may have used any of our builds. Put on one zero, their energies agreed within 0.13 meV per atom in nine of ten, but about one magnetic run in fifty ended in another state."}, "notes": ["A learned potential took the relaxation's first steps, and DFT finished it. No distortion of lower symmetry was looked for, except any that an order of spins or orbitals brings, so the crystal may be unstable against one.", "The hull is built from a list of measured and predicted phases of these elements, in the same method. Most of those were relaxed by a learned potential and then loosely by DFT, which in a few left the potential's cell as it was.", "In our tests the cohesive energies of 22 transition metals missed by 0.4 eV per atom on average, and a compound carries its elements' errors in proportion.", "The states at the Fermi level are averaged over about 0.1 eV.", "A label such as In1 counts that element's sites, in the structure's order.", "The formation energy is relative to fcc Sr (ferromagnetic in r²SCAN, unlike the real metal; the moments lower that metal by about 8 meV per Sr atom), fcc Ag and tetragonal In.", "Our list of phases has no other structure of this formula, so none was compared."], "values": {"formation_energy_eV_per_atom": -0.351, "energy_above_hull_meV_per_atom": 6, "cohesive_energy_eV_per_atom": 2.73, "band_gap_eV": 0.0, "states_at_fermi_level_per_eV_per_atom": 0.3, "unenhanced_sommerfeld_coefficient_mJ_per_K2_per_mol_of_atoms": 0.71, "density_g_per_cm3": 7.0, "volume_Å3_per_atom": 25.9, "magnetic_order": "none", "dimensions_of_bonding": 3, "is_polar": false, "nearest_neighbours_Å": {"Ag–In": 2.8, "In–In": 3.02, "Sr–In": 3.3}, "neighbours": {"Sr": "13 In at 3.30 to 3.96 Å and 2 Ag at 3.49 Å", "Ag": "7 In (1 at 2.80, 2 at 2.83 and 4 at 2.90 Å) and 2 Sr at 3.49 Å", "In1": "6 In (2 at 3.14 and 4 at 3.23 Å) and 4 Sr at 3.71 Å", "In2": "1 Ag at 2.80 Å, 8 In (4 at 3.23 and 4 at 3.40 Å) and 3 Sr (1 at 3.30 and 2 at 3.96 Å)", "In3": "3 Ag (1 at 2.83 and 2 at 2.90 Å), 6 In at 3.02 to 3.49 Å and 3 Sr (2 at 3.43 and 1 at 3.75 Å)"}, "lowest_mixture_of_other_formulas": [{"formula": "SrAgIn3", "space_group": "I4mm", "share_of_atoms": 0.556, "formation_energy_eV_per_atom": -0.415, "structure_is_by_analogy": true}, {"formula": "Sr2AgIn12", "space_group": "P4/nbm", "share_of_atoms": 0.379, "formation_energy_eV_per_atom": -0.295, "structure_is_from": "Alexandria"}, {"formula": "SrAg6In6", "space_group": "Immm", "share_of_atoms": 0.066, "formation_energy_eV_per_atom": -0.208, "structure_is_from": "Alexandria"}], "energy_above_that_mixture_meV_per_atom": 6}, "structure": {"cell": {"a": 4.666, "b": 17.394, "c": 7.658}, "sites": [["Sr", "4c", 0, 0.3764, 0.25], ["Ag", "4c", 0, 0.7272, 0.25], ["In", "4a", 0, 0, 0], ["In", "4c", 0, 0.566, 0.25], ["In", "8f", 0, 0.179, 0.0526]], "relaxed_in": "r²SCAN", "before_relaxation": {"source": "a calculated one from the Alexandria database", "space_group": "Cmcm", "cell": {"a": 4.744, "b": 17.537, "c": 7.666}, "sites": [["Sr", "4c", 0, 0.3751, 0.25], ["Ag", "4c", 0, 0.7265, 0.25], ["In", "4a", 0, 0, 0], ["In", "4c", 0, 0.5644, 0.25], ["In", "8f", 0, 0.1784, 0.0524]]}}, "notes_on_the_results": {"notes": ["The relaxed crystal is itself among the listed phases, one from Alexandria.", "No moments survive from a start with parallel spins."]}, "run_times": {"relaxation_and_ground_state": ["The learned potential PET-MAD, first guess at the structure, which DFT may not use (12 atoms): 12 s on 4 vCPUs (AMD EPYC).", "r²SCAN single point, 2 runs (12 atoms): 16 s (144 k-points, light settings) and 20 s (36 k-points, spin-polarised) on 4 vCPUs (AMD EPYC).", "r²SCAN single point, 2 runs (12 atoms): 11 s (144 k-points, spin-polarised, light settings) and 13 s (360 k-points) on 16 vCPUs (AMD EPYC).", "r²SCAN relaxation, 2 runs (12 atoms): 14 s (144 k-points, 5 steps) and 22 s (360 k-points, 4 steps) on 16 vCPUs (AMD EPYC).", "r²SCAN single point with band energies (12 atoms, 160 k-points, bands at 152 k-points): 28 s on 16 vCPUs (AMD EPYC).", "Together these used 27 vCPU-minutes."]}}